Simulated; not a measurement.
{"formula": "Zr3Ni3Sb4", "space_group": "I-43d", "property": "lattice thermal conductivity", "of": {"temperature_K": 600}, "method": {"name": "the phonons' Boltzmann equation with three-phonon, four-phonon and isotope scattering, and wave-like tunnelling between branches, on forces from r²SCAN", "program": "The DFT code, phono3py 4.13 and FourPhonon 1.3, with our own scripts for the force constants", "known_error": "In our test of r²SCAN near 300 K on 44 crystals that are bonded in three dimensions, it lay typically 13% above single crystals' measured values and 50% above polycrystals', and one in ten was off by a factor of 2."}, "notes": ["The conductivity is a mean over directions, for the perfect lattice as it is at 0 K, whether or not that survives to this temperature.", "The force constants were fitted to the forces in 50 randomly displaced supercells, with Born charges found by perturbation theory with r²SCAN.", "The strongest bonds set the cubic forces' share, which says little of a loosely held atom.", "The carriers' medians are weighted by the heat that each mode carries, and that of the free path needn't be the product of the other two. These medians follow whichever modes still carry the heat, so more scattering can raise them.", "Branches are counted from the lowest at each wavevector.", "The phonons' mesh has 343 wavevectors, and a listed mode's share of the heat is that of all its equivalent wavevectors together. The modes nearest Γ also stand for the longer waves that the mesh misses, so their shares, and those of the lowest frequencies, depend on the mesh.", "Tunnelling between branches is in the conductivity, and is left out of the shares of the heat and of the medians.", "The grains' walls are taken to scatter every phonon.", "Wavevectors q are in the reciprocal axes of the conventional cell.", "The values leave out spin–orbit coupling."], "caution": "The crystal's structure or ground state is in some doubt; see the notes after the results.", "values": {"conductivity_W_per_m_K": 2.0, "isotopically_pure_conductivity_W_per_m_K": 2.1, "conductivity_in_100_nm_grains_W_per_m_K": 1.7, "frequency_below_which_heat_is_carried_in_100_nm_grains_cm-1": {"50%": 63, "90%": 136}, "percent_of_heat_by_the_lowest_three_branches_in_100_nm_grains": 65, "lattice_thermal_diffusivity_mm2_per_s": 0.93, "isochoric_heat_capacity_MJ_per_m3_K": 2.17, "heat_carriers": {"median_free_path_nm": 14, "median_speed_km_per_s": 2.6, "median_lifetime_ps": 4.8, "percent_of_heat_capacity_that_carries_half_the_heat": 0.94}, "frequency_below_which_heat_is_carried_cm-1": {"50%": 56, "90%": 126}, "percent_of_heat_by_frequency_cm-1": {"0 to 40": 34, "40 to 60": 18, "60 to 80": 18, "80 to 100": 12, "100 to 120": 7, "120 to 140": 4, "140 to 160": 3, "over 160": 5}, "percent_of_heat_by_branch": {"1": 17, "2": 24, "3": 30, "4": 3, "5": 1, "6": 2, "7 to 60": 23}, "modes_that_carry_the_most_heat": [{"branch": 3, "at": "q = (1/7, 1/7, 0)", "equivalent_wavevectors": 12, "frequency_cm-1": 38, "speed_km_per_s": 4.9, "lifetime_ps": 14, "percent_of_heat": 13.6}, {"branch": 2, "at": "q = (1/7, 1/7, 0)", "equivalent_wavevectors": 12, "frequency_cm-1": 22, "speed_km_per_s": 2.9, "lifetime_ps": 22, "percent_of_heat": 7.6}, {"branch": 3, "at": "q = (2/7, 1/7, 1/7)", "equivalent_wavevectors": 24, "frequency_cm-1": 63, "speed_km_per_s": 4.5, "lifetime_ps": 5.5, "percent_of_heat": 6.7}, {"branch": 2, "at": "q = (2/7, 1/7, 1/7)", "equivalent_wavevectors": 24, "frequency_cm-1": 37, "speed_km_per_s": 2.7, "lifetime_ps": 9.4, "percent_of_heat": 4.1}, {"branch": 1, "at": "q = (2/7, 1/7, 1/7)", "equivalent_wavevectors": 24, "frequency_cm-1": 36, "speed_km_per_s": 2.6, "lifetime_ps": 8.6, "percent_of_heat": 3.7}, {"branch": 3, "at": "q = (2/7, 0, 0)", "equivalent_wavevectors": 6, "frequency_cm-1": 54, "speed_km_per_s": 4.9, "lifetime_ps": 7.9, "percent_of_heat": 3.2}, {"branch": 2, "at": "q = (3/7, 2/7, 1/7)", "equivalent_wavevectors": 48, "frequency_cm-1": 54, "speed_km_per_s": 2.4, "lifetime_ps": 4.8, "percent_of_heat": 2.8}, {"branch": 1, "at": "q = (1/7, 1/7, 0)", "equivalent_wavevectors": 12, "frequency_cm-1": 21, "speed_km_per_s": 2.8, "lifetime_ps": 8.0, "percent_of_heat": 2.5}], "heat_capacity_weighted_anharmonic_linewidth_percent_of_frequency": 1.7, "cubic_forces_at_classical_thermal_displacements_percent_of_harmonic": 23, "four_phonon_percent_of_heat_carrying_phonons_scattering": 9, "tunnelling_percent_of_conductivity": 16}, "structure": {"cell": {"a": 9.093}, "sites": [["Zr", "12a", 0.375, 0, 0.25], ["Ni", "12b", 0.875, 0, 0.25], ["Sb", "16c", 0.0812, 0.0812, 0.0812]], "relaxed_in": "r²SCAN", "starting_structure": "a measured one from the Crystallography Open Database"}, "ground_state": {"method": "r²SCAN", "program": "dft", "energy_above_hull_meV_per_atom": 16, "magnetic_order": "none"}, "notes_on_the_results": {"notes": ["The conductivity would be 9% higher without four-phonon scattering, and 1% higher in the relaxation-time approximation.", "Our own correction for the longest sound waves, which phono3py's mesh samples poorly, gives 12% of the conductivity.", "Tunnelling isn't calculated again for the mean values without four-phonon scattering, with one isotope of each element and in grains, but is held at 0.33 W/(m K).", "By the fitted force constants, the lowest optical mode at Γ is 93 cm⁻¹, with 51% of its kinetic energy on Sb and 47% on Zr; and the lowest mode of the waves that double the cell, at N, is 63 cm⁻¹, moving the atoms mostly across the wavevector, with 50% of its kinetic energy on Sb, 31% on Zr and 19% on Ni.", "A separate calculation of its harmonic spectrum, by frozen waves, found no imaginary mode at its own wavevectors.", "The remaining notes are on the crystal's structure and ground state.", "Without spin–orbit coupling, a narrow gap in r²SCAN of a compound of Sb, Te, Hg or Tl can be too wide as well as too narrow."]}, "run_times": {"this_property": ["Drawing of randomly displaced supercells: 1 s on 4 vCPUs (Intel Xeon).", "r²SCAN single point, 54 runs: from 25 s (60 atoms, 2×2×2 k-mesh) to 2.1 min (100 atoms, 12 k-points) on 16 vCPUs, summing to 53 min.", "r²SCAN DFPT permittivity and Born charges with their ground state (20 atoms, 5×5×5 k-mesh, further k-points of its own for the field's response): 57 s on 16 vCPUs (AMD EPYC).", "phono3py and FourPhonon, phonon Boltzmann transport with three-phonon scattering and randomly sampled four-phonon processes, after a fit of force constants to given forces (20 atoms, 343 three-phonon q-points): 1.7 min on 16 vCPUs (AMD EPYC).", "Together these used 15 vCPU-hours."]}}